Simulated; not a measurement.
{"material": "amorphous Al₀.₅Si₀.₅O₁.₂₇N₀.₃₂ on monolayer MoSe₂", "family": "amorphous insulators on monolayer channels", "design": {"channel": "MoSe2", "host": "Si", "guest": "Al", "share": 0.5, "nitrogen": 0.2}, "what": "one periodic stack of amorphous Al₀.₅Si₀.₅O₁.₂₇N₀.₃₂ and monolayer MoSe₂, with two interfaces", "formula": "Al28Mo12H8N18O75Se24Si28", "method": "A stack is periodic, with one perfect trigonal prismatic sheet of 12 formula units between the two faces of a film of the insulator. The film was melted and quenched alone by the learned potential PET-MAD, with every mass set to 25 u, and four hydrogens on each face, which extra anions balance (two H₂O in an oxide). Restraints kept it within 21 Å, the anions apart, and each hydrogen on an anion near its face. That potential, with D3's dispersion, laid the sheet on the film and set the stack's height. Then r²SCAN+rVV10 relaxed its atoms for up to about eight steps at Γ, and r²SCAN at one other k-point lined up the sheet and the film's middle by the potentials at their atoms. The insulator's edges are medians over 6 cells of the glass alone, which PET-MAD quenched and r²SCAN relaxed. They are from PBE0 with 1/ε∞ of exact exchange, in one snapshot of PET-MAD's zero-point and 300 K vibrations. The sheet is cut from the 2H crystal, as r²SCAN+rVV10 relaxes that. Its edges are the free sheet's in HSE06, each moved as spin–orbit coupling moves r²SCAN's. The code is our DFT code, but for the crystal, the spin–orbit shifts and the glass's ε∞, which are VASP's.", "check_against_measurements": {"summary": "This method failed its check, against 20 barriers for holes by photoemission on MoS₂ and WS₂ of one or more layers. A change of insulator was 1.31 eV off (root mean square), where 0.5 was allowed and predicting no change gives 1.28. The values were 1.0 eV off, and the worst, one each of TiO₂ and ZnO, 2.5 eV. Three changes of channel on silica were 0.95 eV off, against 0.57. Six conduction edges by internal photoemission were from 0.4 eV too low to 1.4 eV too high. These figures are from before hydrogen was tethered to the anions in the melt. The channel's gap, which the barrier for electrons subtracts, is unchecked, as are the density, the permittivity and the bonds.", "properties": {}}, "caveats": ["The barriers rest on the dipoles of the film's faces, which the potential and the assumed amount of hydrogen set, and the standard errors leave that out. The potential feels no long-range field, and nothing keeps a film unpolarised. So a stack's barriers are for the film's middle, between faces whose own can differ by 2 eV. An insulator that is grown on a sheet may meet it quite differently, and its screening of the sheet's gap isn't included.", "A stack has a gap if r²SCAN gives it over 0.3 eV at its one k-point. The others are averaged in, and the mean is unsound if they are the majority.", "By our own rule, a cell is partly crystallised if its cations' strongest Bragg peak is over half a perfect crystal's. Glassy ones have 0.15 to 0.4 of it, and some lie between.", "The hybrid's gaps of these glasses can miss those of real films by about 2 eV either way. Silica's is 9.9 eV against a measured 8.9 (Afanas'ev and Stesmans, 2000).", "The quick quench leaves defects in some films, such as molecules of water, or silicon with under four anions."], "this_stack": {"electron_barrier_ev": 1.744, "hole_barrier_ev": 3.352, "r2scan_gap_at_one_k_point_ev": 2.001}, "mean_of_all_stacks": {"electron_barrier_ev": 1.979, "hole_barrier_ev": 3.114, "percent_with_a_gap": 93.75}, "partly_crystallised": false, "strongest_bragg_peak_of_the_cations": 0.162, "closest_pair_across_without_hydrogen": {"atoms": "Se–O", "angstrom": 3.01}, "hydrogens_on_no_anion": 0, "oxygens_with_two_or_more_hydrogens": 0, "silicons_with_under_four_anions": 2, "quench_ps": 14.1, "structure_from_learned_potential": {"lattice_angstrom": [[11.46, 0.0, 0.0], [-5.73, 9.924, 0.0], [0.0, 0.0, 26.846]], "sites_fractional": [["Mo", 0.1621, 0.6583, 0.0585], ["Se", 0.829, 0.3252, 0.9965], ["Se", 0.8289, 0.3252, 0.1194], ["Mo", 0.3299, 0.9917, 0.0586], ["Se", 0.9951, 0.6588, 0.9971], ["Se", 0.9947, 0.6575, 0.1204], ["Mo", 0.1621, 0.1586, 0.0589], ["Se", 0.8293, 0.8264, 0.9982], ["Se", 0.8291, 0.8247, 0.1209], ["Mo", 0.3284, 0.4919, 0.0591], ["Se", 0.9956, 0.1579, 0.9975], ["Se", 0.9952, 0.1601, 0.1202], ["Mo", 0.4958, 0.825, 0.059], ["Se", 0.1628, 0.4919, 0.9968], ["Se", 0.1609, 0.4918, 0.1204], ["Mo", 0.4942, 0.324, 0.0588], ["Se", 0.1628, 0.9922, 0.9971], ["Se", 0.1629, 0.991, 0.1197], ["Mo", 0.6618, 0.6581, 0.0592], ["Se", 0.3285, 0.3253, 0.9975], ["Se", 0.3284, 0.325, 0.1207], ["Mo", 0.8288, 0.9923, 0.0593], ["Se", 0.4955, 0.6579, 0.9974], ["Se", 0.4954, 0.6585, 0.1209], ["Mo", 0.6625, 0.1582, 0.0583], ["Se", 0.3296, 0.825, 0.9969], ["Se", 0.3286, 0.8248, 0.1203], ["Mo", 0.8286, 0.4914, 0.0586], ["Se", 0.4954, 0.1585, 0.9968], ["Se", 0.4962, 0.1583, 0.1204], ["Mo", 0.9956, 0.8248, 0.0589], ["Se", 0.6608, 0.4905, 0.9976], ["Se", 0.6609, 0.4901, 0.1201], ["Mo", 0.9957, 0.3258, 0.0583], ["Se", 0.6624, 0.9911, 0.9973], ["Se", 0.662, 0.9924, 0.1207], ["Si", 0.9149, 0.2118, 0.5909], ["N", 0.4936, 0.9006, 0.6082], ["Si", 0.6739, 0.3636, 0.8067], ["Al", 0.8337, 0.2886, 0.7662], ["O", 0.8794, 0.2539, 0.5391], ["N", 0.3541, 0.9646, 0.8557], ["O", 0.3036, 0.1665, 0.8226], ["Si", 0.0413, 0.2851, 0.6842], ["O", 0.6349, 0.0107, 0.5339], ["N", 0.0511, 0.6725, 0.8668], ["O", 0.4284, 0.349, 0.3303], ["Al", 0.0192, 0.7281, 0.3114], ["O", 0.2671, 0.7837, 0.7626], ["Al", 0.8463, 0.7832, 0.758], ["O", 0.2883, 0.0437, 0.2383], ["O", 0.2026, 0.3696, 0.6959], ["O", 0.717, 0.6431, 0.7285], ["Si", 0.3422, 0.7204, 0.4653], ["O", 0.5642, 0.7565, 0.732], ["Al", 0.0353, 0.5999, 0.4413], ["N", 0.6915, 0.3204, 0.748], ["O", 0.8199, 0.7132, 0.4392], ["N", 0.984, 0.6099, 0.5993], ["Si", 0.5171, 0.4554, 0.5237], ["O", 0.2155, 0.6636, 0.4241], ["O", 0.4197, 0.4191, 0.4754], ["Al", 0.4553, 0.9408, 0.5397], ["Si", 0.9779, 0.4608, 0.3387], ["O", 0.1727, 0.2344, 0.8925], ["Al", 0.0455, 0.9936, 0.5647], ["O", 0.0882, 0.247, 0.4784], ["O", 0.7771, 0.0855, 0.6158], ["O", 0.489, 0.7964, 0.4399], ["N", 0.0193, 0.9686, 0.4281], ["O", 0.9056, 0.7724, 0.3492], ["O", 0.0085, 0.1297, 0.6803], ["O", 0.703, 0.8387, 0.5853], ["Al", 0.3279, 0.77, 0.6405], ["Si", 0.811, 0.5218, 0.6075], ["N", 0.6989, 0.6763, 0.8911], ["O", 0.6456, 0.8199, 0.288], ["O", 0.3218, 0.918, 0.665], ["O", 0.2732, 0.5629, 0.7602], ["Al", 0.2411, 0.6688, 0.3553], ["Al", 0.7667, 0.1512, 0.4949], ["Al", 0.7861, 0.4474, 0.2583], ["O", 0.6467, 0.7257, 0.3765], ["Al", 0.1292, 0.1308, 0.4535], ["O", 0.7444, 0.3941, 0.569], ["O", 0.4152, 0.0475, 0.7699], ["Al", 0.1835, 0.1544, 0.7738], ["O", 0.6979, 0.2665, 0.4798], ["O", 0.6471, 0.3522, 0.2961], ["Al", 0.8499, 0.0455, 0.8099], ["O", 0.7728, 0.0574, 0.4477], ["N", 0.5491, 0.2904, 0.3974], ["Al", 0.3929, 0.8887, 0.8025], ["Al", 0.3351, 0.55, 0.5543], ["O", 0.6301, 0.9386, 0.3565], ["O", 0.4614, 0.3268, 0.5611], ["Al", 0.088, 0.534, 0.6212], ["O", 0.5287, 0.6312, 0.8163], ["Si", 0.1406, 0.2448, 0.5336], ["Al", 0.9612, 0.5746, 0.812], ["Si", 0.4104, 0.1106, 0.8254], ["O", 0.1672, 0.7637, 0.3397], ["O", 0.6882, 0.533, 0.3619], ["Si", 0.5816, 0.6337, 0.7085], ["N", 0.7676, 0.8565, 0.8021], ["O", 0.778, 0.136, 0.7928], ["O", 0.0739, 0.0661, 0.2277], ["O", 0.8817, 0.0036, 0.3338], ["Si", 0.0606, 0.0173, 0.6825], ["O", 0.3316, 0.8275, 0.5032], ["O", 0.4322, 0.1821, 0.4754], ["Al", 0.3664, 0.1693, 0.5362], ["Al", 0.8094, 0.8492, 0.8729], ["Al", 0.3056, 0.3134, 0.8532], ["Al", 0.4218, 0.3081, 0.4342], ["N", 0.9228, 0.5282, 0.4954], ["O", 0.4514, 0.4904, 0.7249], ["N", 0.0063, 0.3436, 0.63], ["N", 0.1478, 0.0523, 0.3214], ["O", 0.5574, 0.2384, 0.8383], ["Al", 0.278, 0.2075, 0.3438], ["O", 0.8195, 0.3291, 0.2313], ["Al", 0.3462, 0.0513, 0.7096], ["O", 0.412, 0.0579, 0.5652], ["O", 0.0745, 0.9754, 0.6259], ["Si", 0.9668, 0.829, 0.4613], ["N", 0.5156, 0.5854, 0.5543], ["Si", 0.657, 0.9509, 0.5892], ["O", 0.9384, 0.7251, 0.8001], ["O", 0.004, 0.1368, 0.5704], ["O", 0.2263, 0.3781, 0.5642], ["Al", 0.9932, 0.9592, 0.3594], ["Al", 0.4568, 0.0418, 0.6271], ["Si", 0.7635, 0.4216, 0.5089], ["O", 0.0364, 0.5572, 0.7602], ["O", 0.3048, 0.5896, 0.4966], ["O", 0.8326, 0.4052, 0.8219], ["O", 0.5247, 0.8617, 0.8126], ["N", 0.999, 0.9078, 0.88], ["O", 0.9477, 0.8914, 0.7134], ["O", 0.6602, 0.4936, 0.8179], ["O", 0.0426, 0.831, 0.2605], ["O", 0.7864, 0.5678, 0.2198], ["Si", 0.7452, 0.975, 0.309], ["O", 0.7548, 0.0857, 0.2707], ["O", 0.1912, 0.6388, 0.6794], ["N", 0.2078, 0.0848, 0.7175], ["Si", 0.6389, 0.6732, 0.595], ["O", 0.0292, 0.0987, 0.8055], ["O", 0.0047, 0.2611, 0.241], ["Si", 0.5853, 0.5571, 0.8525], ["Si", 0.5606, 0.77, 0.3407], ["O", 0.2607, 0.3366, 0.7885], ["O", 0.7429, 0.4397, 0.6598], ["O", 0.0663, 0.7629, 0.4666], ["O", 0.259, 0.2187, 0.4085], ["O", 0.9622, 0.3093, 0.7282], ["Si", 0.1385, 0.9933, 0.2623], ["Si", 0.582, 0.3793, 0.3433], ["Si", 0.5596, 0.1947, 0.4412], ["O", 0.2629, 0.6289, 0.5965], ["O", 0.9651, 0.8374, 0.5268], ["O", 0.5353, 0.0492, 0.4325], ["Al", 0.0381, 0.0854, 0.8751], ["O", 0.1335, 0.5068, 0.3338], ["N", 0.5036, 0.1757, 0.6711], ["O", 0.9439, 0.497, 0.3927], ["O", 0.8873, 0.3051, 0.3219], ["O", 0.7551, 0.6279, 0.5964], ["O", 0.9316, 0.5488, 0.2997], ["O", 0.456, 0.4312, 0.8771], ["Al", 0.6163, 0.957, 0.4222], ["O", 0.4034, 0.6996, 0.3412], ["Si", 0.6386, 0.3104, 0.6905], ["Si", 0.8685, 0.2463, 0.2647], ["N", 0.8556, 0.03, 0.8809], ["O", 0.5727, 0.6495, 0.6497], ["Si", 0.189, 0.6344, 0.7412], ["Si", 0.3002, 0.4447, 0.7421], ["Si", 0.7619, 0.6832, 0.382], ["O", 0.6575, 0.4747, 0.4976], ["Si", 0.5946, 0.7816, 0.7917], ["Al", 0.9941, 0.6811, 0.5334], ["N", 0.1883, 0.1207, 0.5244], ["Si", 0.0203, 0.7946, 0.8533], ["H", 0.0771, 0.0559, 0.1923], ["H", 0.8536, 0.6611, 0.2239], ["H", 0.0246, 0.1879, 0.2421], ["H", 0.3357, 0.0005, 0.2508], ["H", 0.7175, 0.6422, 0.9232], ["H", 0.0939, 0.6624, 0.8981], ["H", 0.8121, 0.0698, 0.9027], ["H", 0.3614, 0.9528, 0.8926]]}, "structure_after_r2scan": {"lattice_angstrom": [[11.46, 0.0, 0.0], [-5.73, 9.924, 0.0], [0.0, 0.0, 26.846]], "sites_fractional": [["Mo", 0.1627, 0.6526, 0.0582], ["Se", 0.8295, 0.3196, 0.9957], ["Se", 0.8296, 0.3192, 0.1195], ["Mo", 0.3304, 0.9859, 0.0583], ["Se", 0.9956, 0.6529, 0.9967], ["Se", 0.9956, 0.6518, 0.1204], ["Mo", 0.1632, 0.1529, 0.0584], ["Se", 0.8301, 0.8209, 0.9975], ["Se", 0.8293, 0.8191, 0.1206], ["Mo", 0.3293, 0.4858, 0.0585], ["Se", 0.9963, 0.1523, 0.9968], ["Se", 0.9957, 0.1541, 0.1198], ["Mo", 0.4962, 0.8188, 0.0584], ["Se", 0.1636, 0.4865, 0.9961], ["Se", 0.1621, 0.4859, 0.1203], ["Mo", 0.4949, 0.3181, 0.0582], ["Se", 0.1639, 0.9865, 0.9965], ["Se", 0.1634, 0.9853, 0.1198], ["Mo", 0.6622, 0.6519, 0.0585], ["Se", 0.3292, 0.3191, 0.9967], ["Se", 0.3293, 0.319, 0.1207], ["Mo", 0.829, 0.9864, 0.0586], ["Se", 0.4957, 0.652, 0.9965], ["Se", 0.4961, 0.6522, 0.1206], ["Mo", 0.663, 0.1529, 0.0578], ["Se", 0.3298, 0.819, 0.9963], ["Se", 0.3294, 0.8189, 0.1203], ["Mo", 0.8289, 0.4854, 0.0581], ["Se", 0.4957, 0.1522, 0.996], ["Se", 0.4969, 0.1526, 0.1203], ["Mo", 0.9965, 0.8195, 0.0584], ["Se", 0.6616, 0.4844, 0.9967], ["Se", 0.6613, 0.484, 0.12], ["Mo", 0.9963, 0.3203, 0.0577], ["Se", 0.6624, 0.9854, 0.9964], ["Se", 0.6625, 0.9866, 0.1204], ["Si", 0.9153, 0.2133, 0.5911], ["N", 0.4942, 0.9018, 0.6083], ["Si", 0.6745, 0.3636, 0.8063], ["Al", 0.8328, 0.2874, 0.7661], ["O", 0.8796, 0.254, 0.5391], ["N", 0.3594, 0.9667, 0.8562], ["O", 0.3047, 0.1667, 0.8229], ["Si", 0.0413, 0.2864, 0.6844], ["O", 0.6367, 0.0114, 0.534], ["N", 0.0477, 0.6711, 0.8669], ["O", 0.4293, 0.3514, 0.3331], ["Al", 0.0196, 0.7323, 0.3115], ["O", 0.2724, 0.7867, 0.7616], ["Al", 0.8445, 0.7818, 0.7578], ["O", 0.2849, 0.0519, 0.2376], ["O", 0.2029, 0.3697, 0.6957], ["O", 0.7165, 0.6437, 0.7269], ["Si", 0.3407, 0.7198, 0.4657], ["O", 0.5624, 0.7554, 0.7316], ["Al", 0.0358, 0.6036, 0.4413], ["N", 0.6906, 0.3197, 0.7476], ["O", 0.8199, 0.715, 0.4397], ["N", 0.9859, 0.6125, 0.5993], ["Si", 0.5203, 0.459, 0.5225], ["O", 0.2156, 0.6673, 0.4243], ["O", 0.425, 0.423, 0.4735], ["Al", 0.4571, 0.9433, 0.5388], ["Si", 0.9775, 0.4658, 0.3387], ["O", 0.171, 0.2361, 0.8916], ["Al", 0.0453, 0.9954, 0.5654], ["O", 0.0905, 0.2481, 0.4787], ["O", 0.7773, 0.0875, 0.6161], ["O", 0.4883, 0.7962, 0.4409], ["N", 0.0188, 0.9706, 0.4283], ["O", 0.9046, 0.7751, 0.3492], ["O", 0.0073, 0.1303, 0.6809], ["O", 0.7041, 0.8404, 0.5863], ["Al", 0.3285, 0.7711, 0.6401], ["Si", 0.8134, 0.5256, 0.6079], ["N", 0.702, 0.6751, 0.8898], ["O", 0.6455, 0.8239, 0.2887], ["O", 0.3218, 0.9189, 0.6642], ["O", 0.2727, 0.5624, 0.7603], ["Al", 0.2414, 0.6731, 0.3554], ["Al", 0.7674, 0.1519, 0.4948], ["Al", 0.7859, 0.4524, 0.2585], ["O", 0.6463, 0.7271, 0.3768], ["Al", 0.1313, 0.1319, 0.4538], ["O", 0.7464, 0.397, 0.5696], ["O", 0.4156, 0.0489, 0.7699], ["Al", 0.1828, 0.1534, 0.7746], ["O", 0.7001, 0.2691, 0.4808], ["O", 0.647, 0.3549, 0.2962], ["Al", 0.8484, 0.044, 0.8089], ["O", 0.7742, 0.0571, 0.448], ["N", 0.5518, 0.2884, 0.3973], ["Al", 0.3956, 0.891, 0.8025], ["Al", 0.3366, 0.5515, 0.554], ["O", 0.6284, 0.9401, 0.3578], ["O", 0.4632, 0.3309, 0.5602], ["Al", 0.0892, 0.5352, 0.621], ["O", 0.5272, 0.6292, 0.8159], ["Si", 0.142, 0.2462, 0.534], ["Al", 0.9606, 0.5745, 0.8115], ["Si", 0.4121, 0.1114, 0.8259], ["O", 0.1669, 0.7677, 0.3403], ["O", 0.6891, 0.5339, 0.3635], ["Si", 0.58, 0.6333, 0.7078], ["N", 0.7658, 0.8544, 0.8017], ["O", 0.7753, 0.1323, 0.7903], ["O", 0.0653, 0.0659, 0.2287], ["O", 0.8799, 0.0072, 0.3348], ["Si", 0.0603, 0.0184, 0.6832], ["O", 0.33, 0.8254, 0.5045], ["O", 0.4338, 0.1857, 0.4755], ["Al", 0.3684, 0.1723, 0.5364], ["Al", 0.8074, 0.8503, 0.8732], ["Al", 0.3062, 0.3135, 0.8536], ["Al", 0.4243, 0.3101, 0.4326], ["N", 0.9271, 0.5298, 0.4961], ["O", 0.4508, 0.4898, 0.7245], ["N", 0.0066, 0.3447, 0.6301], ["N", 0.1457, 0.0546, 0.3215], ["O", 0.5593, 0.2394, 0.8383], ["Al", 0.278, 0.2077, 0.3438], ["O", 0.8199, 0.3341, 0.232], ["Al", 0.3454, 0.051, 0.7096], ["O", 0.4137, 0.0598, 0.5649], ["O", 0.074, 0.9762, 0.6265], ["Si", 0.9664, 0.8319, 0.4617], ["N", 0.5179, 0.5888, 0.5529], ["Si", 0.6574, 0.9523, 0.5898], ["O", 0.9345, 0.7235, 0.8004], ["O", 0.0047, 0.1383, 0.5708], ["O", 0.2286, 0.3796, 0.5644], ["Al", 0.9916, 0.9624, 0.3596], ["Al", 0.4576, 0.0429, 0.627], ["Si", 0.7674, 0.4247, 0.5095], ["O", 0.0387, 0.5621, 0.7599], ["O", 0.3024, 0.5875, 0.4962], ["O", 0.8333, 0.4033, 0.821], ["O", 0.5251, 0.8606, 0.8129], ["N", 0.9965, 0.9089, 0.8795], ["O", 0.9469, 0.8924, 0.7139], ["O", 0.66, 0.4935, 0.8163], ["O", 0.0432, 0.8338, 0.2603], ["O", 0.7798, 0.573, 0.2224], ["Si", 0.7439, 0.979, 0.3097], ["O", 0.7516, 0.0901, 0.2722], ["O", 0.1931, 0.6401, 0.6791], ["N", 0.2074, 0.0851, 0.7177], ["Si", 0.6389, 0.6743, 0.5948], ["O", 0.0279, 0.0984, 0.8051], ["O", 0.0026, 0.2628, 0.2423], ["Si", 0.5856, 0.556, 0.8519], ["Si", 0.5604, 0.7722, 0.3412], ["O", 0.2615, 0.3364, 0.7885], ["O", 0.7451, 0.4422, 0.66], ["O", 0.0656, 0.7654, 0.4672], ["O", 0.2603, 0.217, 0.4086], ["O", 0.9641, 0.3135, 0.7284], ["Si", 0.1351, 0.9963, 0.2622], ["Si", 0.5841, 0.3809, 0.3441], ["Si", 0.5611, 0.1959, 0.4425], ["O", 0.2648, 0.6301, 0.5963], ["O", 0.9647, 0.8408, 0.5272], ["O", 0.5362, 0.0485, 0.4376], ["Al", 0.0358, 0.0866, 0.8755], ["O", 0.1332, 0.512, 0.3338], ["N", 0.5027, 0.1772, 0.6708], ["O", 0.9436, 0.5025, 0.3928], ["O", 0.8866, 0.3095, 0.3228], ["O", 0.7556, 0.6303, 0.597], ["O", 0.9315, 0.5532, 0.2999], ["O", 0.4575, 0.4303, 0.8768], ["Al", 0.6163, 0.9565, 0.4237], ["O", 0.403, 0.7012, 0.3416], ["Si", 0.6386, 0.3122, 0.6902], ["Si", 0.8672, 0.2502, 0.2655], ["N", 0.8528, 0.0308, 0.8799], ["O", 0.5682, 0.6478, 0.649], ["Si", 0.1912, 0.6368, 0.741], ["Si", 0.2997, 0.4441, 0.7423], ["Si", 0.7622, 0.6851, 0.3824], ["O", 0.6623, 0.4787, 0.4979], ["Si", 0.5936, 0.7799, 0.7916], ["Al", 0.9962, 0.6835, 0.5337], ["N", 0.1891, 0.1219, 0.5252], ["Si", 0.0104, 0.7895, 0.8549], ["H", 0.0606, 0.0491, 0.1934], ["H", 0.8526, 0.6647, 0.2229], ["H", 0.0214, 0.1888, 0.2422], ["H", 0.3319, 0.0052, 0.2466], ["H", 0.714, 0.6417, 0.9233], ["H", 0.0859, 0.6575, 0.8987], ["H", 0.8086, 0.071, 0.9009], ["H", 0.3683, 0.9548, 0.8929]]}, "definitions": "The barrier for holes is the channel's valence edge less the insulator's, and that for electrons is the insulator's conduction edge less the channel's. By our own rule, the glass's valence edge passes over one filled level for every 20 anions, which in oxides usually puts it 0.2 to 0.7 eV under the highest, and with nitrogen can put it further. Its conduction edge passes over up to as many empty levels that are spread over fewer than ten atoms.", "run_times": ["r²SCAN and HSE06 on the channel in our DFT code, 2 runs (3 to 12 atoms): 10 to 58 s each on 16 vCPUs (AMD EPYC).", "melt, quench and vibrations of the glass with PET-MAD, 6 runs (124 atoms): 2,225 to 3,241 s each on 4 vCPUs (AMD EPYC).", "r²SCAN relaxation of the glass in our DFT code, 6 runs (124 atoms): 115 to 308 s each on 16 vCPUs (AMD EPYC, Intel Xeon).", "levels of the glass in our DFT code, once with HSE06 and twice with dielectric-dependent PBE0, 6 runs (124 atoms): 202 to 381 s each on 16 vCPUs (AMD EPYC, Intel Xeon).", "melt and quench of the film with PET-MAD, 16 runs (157 atoms): 2,456 to 3,215 s each on 4 vCPUs (AMD EPYC).", "relaxation of the sheet on the film with PET-MAD and D3, 16 runs (193 atoms): 375 to 791 s each on 4 vCPUs (AMD EPYC).", "r²SCAN+rVV10 relaxation of the stack in our DFT code, 16 runs (193 atoms): 83 to 189 s each on 16 vCPUs (AMD EPYC, Intel Xeon)."]}